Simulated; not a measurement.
{"formula": "C14H12CdN6O6", "space_group": "P2_1/c", "property": "spin–orbit splittings at the band edges", "method": {"name": "r²SCAN with spin–orbit coupling", "program": "dft", "known_error": "In our tests on 11 semiconductors with no atom heavier than tellurium, r²SCAN's split-off energies were typically 5% under the measured ones (in Carrier and Wei, arXiv:cond-mat/0403409), while its gaps are usually too narrow, and its spin splittings have had only one test against measurement (Sakano et al., arXiv:1205.3005)."}, "notes": ["The bands, and so the gap, were made self-consistent with spin–orbit coupling, with no atom moved.", "The crystal has an inversion, which with time reversal keeps every level twofold, so no band's spins are split.", "Coordinates of k are in the reciprocal axes of the conventional cell.", "The remaining notes are on the crystal's structure and ground state.", "In a crystal of molecules, the gap in r²SCAN+rVV10 was typically 35 to 45% narrower than by G₀W₀ in our tests."], "values": {"r²SCAN_gap_without_the_coupling_eV": 2.37, "r²SCAN_gap_with_the_coupling_eV": 2.37, "valence_top_at": "zone-boundary point k = (0, 0.5, 0.5)", "conduction_bottom_at": "zone-boundary point k = (0.5, 0.5, −0.5)", "valence_spin_splitting_meV": 0, "valence_spin_splitting_coefficient_α_eV_Å": 0, "conduction_spin_splitting_meV": 0, "conduction_spin_splitting_coefficient_α_eV_Å": 0}, "structure": {"cell": {"a": 13.205, "b": 5.244, "c": 10.673, "beta": 99.74}, "sites": [["Cd", "2a", 0, 0, 0], ["C", "4e", 0.1972, 0.2441, 0.9445], ["C", "4e", 0.2026, 0.7019, 0.1588], ["C", "4e", 0.235, 0.0443, 0.0363], ["C", "4e", 0.3071, 0.6607, 0.2015], ["C", "4e", 0.3407, 0.0205, 0.0782], ["C", "4e", 0.3771, 0.677, 0.6613], ["C", "4e", 0.4096, 0.2085, 0.0381], ["O", "4e", -0.0142, 0.225, 0.6671], ["O", "4e", 0.0989, 0.231, 0.404], ["O", "4e", 0.4973, 0.7231, 0.4165], ["N", "4e", 0.1672, 0.6126, 0.5784], ["N", "4e", 0.2615, 0.1011, 0.4019], ["N", "4e", 0.3637, 0.1262, 0.4486], ["H", "4e", 0.0493, 0.5608, 0.8546], ["H", "4e", 0.0339, 0.2074, 0.747], ["H", "4e", 0.1452, 0.5825, 0.1913], ["H", "4e", 0.332, 0.5066, 0.2671], ["H", "4e", 0.4091, -0.02, 0.4248], ["H", "4e", 0.4589, 0.6976, 0.6939]], "relaxed_in": "r²SCAN+rVV10", "starting_structure": "a measured one from the Crystallography Open Database"}, "ground_state": {"method": "r²SCAN+rVV10", "program": "dft", "energy_above_hull_meV_per_atom": 206, "magnetic_order": "none"}, "notes_on_the_results": {"notes": ["Without the coupling, neither edge is a threefold level that lies clear of the other bands, so no split-off energy is given."]}, "run_times": {"this_property": ["r²SCAN single point, 2 runs (78 atoms): 12 s (16 k-points) and 24 s (60 k-points) on 16 vCPUs (Intel Xeon).", "r²SCAN single point with band energies, 3 runs (78 atoms, 16 k-points): from 10 s (bands at 8 k-points) to 28 s (bands at 27 k-points) on 16 vCPUs (Intel Xeon), summing to 66 s.", "r²SCAN+SOC single point with band energies (78 atoms, 16 k-points, with a search for the band edges over many further k-points): 47 s on 16 vCPUs (Intel Xeon).", "Together these used 40 vCPU-minutes."]}}